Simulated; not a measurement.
{"formula": "Y2MgCu2", "space_group": "P4/mbm", "property": "surface energy and work function", "of": {"face": "(2 0 1)", "termination": "Cu, with Y at 0.23 Å beneath it as cut"}, "method": {"name": "r²SCAN on a slab", "program": "dft", "known_error": "In our r²SCAN tests, work functions were 0.2 eV too low on average and up to 0.7 (37 faces of 16 crystals), and five elements' mean surface energies within 21% of measurement; compounds' are untested."}, "notes": ["The slab was started in the crystal's magnetic order, and no other was tried at the face.", "The surface stress is rough: in our test on one face of a metal, it went from 0.8 to 1.9 N/m with the mesh and the thickness.", "The slab is bare and stoichiometric. A learned potential (PET-OMat) chose its cut and starting positions, from which r²SCAN relaxed it. A reconstruction may have been missed, and no other thickness was tried."], "structure": {"cell": {"a": 7.625, "c": 3.71}, "sites": [["Y", "4g", 0.1712, 0.6712, 0], ["Mg", "2b", 0, 0, 0.5], ["Cu", "4h", 0.379, 0.879, 0.5]], "relaxed_in": "r²SCAN", "starting_structure": "a measured one from the Crystallography Open Database", "slab": {"atoms": 40, "thickness_A": 10.6, "surface_cell": {"a": 7.62, "b": 10.64, "gamma": 90.0}}}, "values": {"surface_energy_J_per_m2": 1.12, "work_function_eV": 3.42, "tensile_surface_stress_averaged_over_directions_N_per_m": 0.5, "outer_atoms_move_out_from_slab_middle_A": {"Cu": -0.22}}, "ground_state": {"method": "r²SCAN", "program": "dft", "energy_above_hull_meV_per_atom": 0, "magnetic_order": "none"}, "notes_on_the_results": {"notes": ["The cut breaks 14.8 Y–Cu (2.91 to 2.92 Å), 9.9 Y–Mg (3.38 Å), 4.9 Mg–Cu (3.03 Å), 2.5 Mg–Mg (3.71 Å) and 2.5 Y–Y (3.69 Å) bonds per nm², for the two new faces together."]}, "run_times": {"this_property": ["The learned potential PET-OMat, first guess at the structure, which DFT may not use (10 atoms): 10 s on 4 vCPUs (AMD EPYC).", "The learned potential PET-OMat, screening and relaxations of candidate slabs, 3 runs (at most 96 atoms): from 42 s (1 face) to 2.5 min (10 faces) on 16 vCPUs, summing to 4.0 min.", "r²SCAN relaxation in a fixed cell, 4 runs (spin-polarised, cell with vacuum): from 2.3 min to 2.7 min (both of those: 20 atoms, 40 k-points, 5 steps) on 16 vCPUs (AMD EPYC), summing to 10 min.", "r²SCAN single point, 7 runs (spin-polarised): from 63 s (10 atoms, 1,080 k-points) to 5.5 min (40 atoms, 48 k-points, cell with vacuum) on 16 vCPUs (AMD EPYC), summing to 21 min.", "Together these used 9.4 vCPU-hours.", "These runs were for 4 cuts of its faces together."]}}